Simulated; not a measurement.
{"formula": "SrMoO4", "space_group": "I4_1/a", "property": "point defect", "of": {"defect": "O vacancy"}, "method": {"name": "DD-RSH-CAM supercell at one k-point, with the atoms held where r²SCAN left them after a search in PBEsol, and corrected for its size", "program": "VASP 6.6.1, with our DFT code for the band gap and the permittivities, and pydefect 0.10.1 for the correction", "known_error": "Seven anion vacancies' levels were 0.2 eV from measured ones on average."}, "notes": ["Charges from +2 to 0 were calculated, in a supercell of 60 atoms whose images lie 10.4 Å apart. There, at one mean-value k-point, away from Γ, VASP relaxed five defect structures with PBEsol, and then, with r²SCAN, the best at each charge that the defect held. A relaxation stops, often at its first step in the second functional, once it is predicted to gain under 4 meV more in the first or 8 meV in the second, and that gain is counted. One that runs out of steps may have up to 50 meV left. The size correction (after Kumagai and Oba) uses a static permittivity of 7.9 to 9.9 by axis.", "VASP then ran DD-RSH-CAM on three of the defect's structures and on the perfect cell, with the atoms held. Those are the states that were stable in r²SCAN or might become so, and the hybrid hasn't tested any other charge. The valence-band top is the perfect cell's highest level, moved by r²SCAN's step from its k-point to the true top, and the gap of 7.0 eV is DD-RSH-CAM's by our DFT code. DD-RSH-CAM's share of exact exchange falls from 100% at short range to 29% at long range, which is the inverse of the crystal's electronic permittivity, and is half way between at 0.3 Å. Where a band edge is made of d levels whose shell isn't full, DD-RSH-CAM's gap can be far too wide: by 1 to 3 eV in the monoxides from MnO to NiO (Liu et al., 2020, J. Phys.: Condens. Matter 32, 015502). In our tests it is 0.7 eV too wide in TiO₂, whose shell is empty, and in LiCoO₂, whose cobalt has no moment, it is 6.5 eV where HSE06 gives 4.2.", "The remaining notes are on the crystal's structure and ground state.", "In a wide-gap oxide of Ti, V, Nb, Ta, Mo or W, the gap in r²SCAN is typically 0 to 15% below the measured edge of absorption, by our tests."], "caution": "Some of these results are doubtful; see the notes after them.", "values": {"host_band_gap_eV": 7.02, "stable_charges": [2, 1, 0], "further_charges_may_be_stable": true, "transition_levels": [{"charges": "+2/+1", "above_valence_band_eV": 3.29, "below_conduction_band_eV": 3.73}, {"charges": "+1/0", "above_valence_band_eV": 4.62, "below_conduction_band_eV": 2.4}]}, "structure": {"origin_choice": 2, "cell": {"a": 5.411, "c": 11.984}, "sites": [["Sr", "4a", 0, 0.25, 0.125], ["Mo", "4b", 0, 0.25, 0.625], ["O", "16f", 0.1379, 0.0137, 0.7065]], "relaxed_in": "r²SCAN", "starting_structure": "a measured one from the Crystallography Open Database"}, "ground_state": {"method": "r²SCAN", "program": "our DFT code", "energy_above_hull_meV_per_atom": 0, "magnetic_order": "none"}, "notes_on_the_results": {"notes": ["As the Fermi level rises through the gap, the defect's charge goes from +2 to +1, then 0. (+2/+1) lies 3.29 eV above the valence-band top and 3.73 eV below the conduction-band bottom. (+1/0) lies 4.62 eV above the valence-band top and 2.40 eV below the conduction-band bottom. No negative state was found to be stable in the gap.", "Counting from the valence-band top, the study from r²SCAN's energies, in HSE06's gap of 5.2 eV, has (+2/+1) at 2.34 eV; (+1/0) at 3.56 eV. That puts (+2/+1) 2.90 eV and (+1/0) 1.68 eV below HSE06's conduction-band bottom.", "At a charge of +2, its nearest Mo (at first 1.77 Å away) moves about 0.1 Å outwards. At a charge of +1, with one unpaired electron and 82% of the atoms' spin on one Mo, its nearest Mo (at first 1.77 Å away) moves about 0.05 Å outwards. At a charge of 0, its nearest Mo (at first 1.77 Å away) moves about 0.05 Å outwards.", "At a charge of +2, DD-RSH-CAM leaves a force of 1.8 eV/Å, net of any in the perfect cell, on an atom, so that state might gain up to some tenths of an eV by relaxing.", "No run was made at a negative charge, since the search stops where PBEsol shows no level of the defect's own for more electrons, so such a state isn't ruled out.", "The remaining notes are on the crystal's structure and ground state.", "Learned potentials relaxed some other structures of this formula and put them higher, and DFT didn't calculate them, so one may still be lower."]}, "run_times": {"this_property": ["Our DFT code, r²SCAN DFPT permittivity and Born charges with their ground state (12 atoms, 75 k-points, 75-point k-mesh for the density and further k-points of its own for the field's response): 8 s on 16 vCPUs (AMD EPYC).", "Our DFT code, RPA@r²SCAN dielectric matrix at one q-point with its ground state (12 atoms, 4 k-points, 732 empty bands, 150 eV screening cutoff): 10 s on 16 vCPUs (AMD EPYC).", "Our DFT code, DD-RSH-CAM single point (12 atoms, 32 k-points): 21 s on 16 vCPUs (AMD EPYC).", "Our DFT code, DD-RSH-CAM's screened stand-in single point with band energies (12 atoms, 32 k-points, bands at 1 k-point): 27 s on 16 vCPUs (AMD EPYC).", "Our DFT code, r²SCAN single point (12 atoms, 75 k-points): 3 s on 4 vCPUs (AMD EPYC).", "Our DFT code, HSE06 single point with band energies (12 atoms, 32 k-points, bands at 1 k-point): 15 s on 16 vCPUs (AMD EPYC).", "Our DFT code, r²SCAN single point with band energies (12 atoms, 128 k-points, bands at 4 k-points): 11 s on 4 vCPUs (AMD EPYC).", "Our DFT code, r²SCAN DFPT Γ-point phonons, permittivity and Born charges with their ground state (12 atoms, 75 k-points, 75-point k-mesh for the density and further k-points of its own for the field's response): 11 s on 16 vCPUs (AMD EPYC).", "pydefect, finite-size charge corrections, 8 runs: 2 to 3 s each on 4 vCPUs (Intel Xeon), summing to 17 s.", "Its runs, timed or not, include those on the perfect crystal, and the semilocal search for the defect's structures."]}}